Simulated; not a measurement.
{"formula": "MgCdS2", "space_group": "P1", "property": "electric field gradients and quadrupole couplings", "method": {"name": "r²SCAN", "program": "dft", "known_error": "In our tests on 74 crystals, 83 quadrupole couplings of various elements lay typically 10% from the measured ones, and within 25% four times in five, though small ones can be far off."}, "notes": ["The gradients are for atoms at rest. Vzz is the tensor's principal value of largest size. A coupling is the size of eQVzz/h, for the isotope's tabulated quadrupole moment Q (Stone, IAEA, INDC(NDS)-0833, 2021). A site's number counts its element's sites in the structure's order.", "The remaining notes are on the crystal's structure and ground state.", "The gap in r²SCAN is typically 20 to 30% too narrow, by our tests."], "caution": "Some of these results are doubtful; see the notes after them.", "structure": {"cell": {"a": 3.89, "b": 6.498, "c": 7.406, "alpha": 90.16, "beta": 90.42, "gamma": 97.94}, "sites": [["Mg", "1a", 0, 0, 0], ["Mg", "1a", 0.2773, 0.5836, 0.7134], ["Cd", "1a", 0.5243, 0.5, 0.1691], ["Cd", "1a", 0.7722, 0.0801, 0.4673], ["S", "1a", 0.3329, 0.3375, 0.4705], ["S", "1a", 0.4914, 0.89, 0.1825], ["S", "1a", 0.8361, 0.8197, 0.7114], ["S", "1a", 0.9968, 0.3752, 0.9681]], "relaxed_in": "r²SCAN", "starting_structure": "a calculated one from the Alexandria database"}, "values": {"sites": {"Mg1": {"Vzz_1e21_V_per_m2": 0.33, "asymmetry": 0.08, "Vzz_axis": "at 28° to its shortest bond (to S)", "isotope": "25Mg", "quadrupole_coupling_size_MHz": 1.59, "highest_NQR_line_MHz": 0.475}, "Mg2": {"Vzz_1e21_V_per_m2": 1.47, "asymmetry": 0.29, "Vzz_axis": "at 67° to its shortest bond (to S)", "isotope": "25Mg", "quadrupole_coupling_size_MHz": 7.08, "highest_NQR_line_MHz": 2.09}, "Cd1": {"Vzz_1e21_V_per_m2": 3.85, "asymmetry": 0.84}, "Cd2": {"Vzz_1e21_V_per_m2": 8.55, "asymmetry": 0.42}, "S1": {"Vzz_1e21_V_per_m2": 3.46, "asymmetry": 0.59, "isotope": "33S", "quadrupole_coupling_size_MHz": 5.81, "highest_NQR_line_MHz": 3.07}, "S2": {"Vzz_1e21_V_per_m2": -5.63, "asymmetry": 0.37, "isotope": "33S", "quadrupole_coupling_size_MHz": 9.44, "highest_NQR_line_MHz": 4.83}, "S3": {"Vzz_1e21_V_per_m2": 4.15, "asymmetry": 0.54, "isotope": "33S", "quadrupole_coupling_size_MHz": 6.97, "highest_NQR_line_MHz": 3.65}, "S4": {"Vzz_1e21_V_per_m2": 3.54, "asymmetry": 0.72, "isotope": "33S", "quadrupole_coupling_size_MHz": 5.94, "highest_NQR_line_MHz": 3.22}}}, "ground_state": {"method": "r²SCAN", "program": "dft", "energy_above_hull_meV_per_atom": 84, "magnetic_order": "none"}, "notes_on_the_results": {"notes": ["Where the asymmetry is near 1, Vzz's sign and axis say little.", "The remaining notes are on the crystal's structure and ground state.", "Another structure of this formula, one built by analogy in space group P-4m2, lies 66 meV per atom below the crystal."]}, "run_times": {"this_property": ["r²SCAN single point with electric field gradients (8 atoms, 240 k-points): 7 s on 16 vCPUs (AMD EPYC)."]}}